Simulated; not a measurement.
{"formula": "CaMg14MnO16", "space_group": "P4/mmm", "property": "effective masses", "method": {"name": "r²SCAN+U without spin–orbit coupling or phonons, as the bare bands' conductivity masses, averaged over each edge's carriers at 300 K", "program": "The DFT code and BoltzTraP2 26.3.1"}, "notes": ["A carrier's mass is the harmonic mean over directions.", "The distance to the next band is the least at one k-point, among the states within 0.1 eV of the edge.", "The moments are held in their order, which a real crystal may have lost at 300 K. Another order, even of nearly the same energy, can halve or double a heavy mass.", "Values are capped at 50 mₑ. A heavier mass is only rough, and the interpolation's noise can make it far too light.", "The calculated cell is nearly 32 copies of a smaller one. That folds the bands, so the next band can be the same one, brought from another wavevector.", "These masses can depend strongly on the U, and with the same U two codes differed by a quarter in one of our tests. Real carriers in such a crystal may hop as small polarons, which are left out.", "The remaining notes are on the crystal's structure and ground state.", "In our tests on oxides of divalent Mn or Ni, the gap in r²SCAN with a U was mostly too narrow, by up to 1.8 eV.", "r²SCAN+U can choose the wrong magnetic order, or give one to a crystal that really has none."], "caution": "Some of these results are doubtful; see the notes after them.", "structure": {"cell": {"a": 8.527, "c": 4.287}, "sites": [["Ca", "1a", 0, 0, 0], ["Mg", "2f", 0, 0.5, 0], ["Mg", "4j", 0.2523, 0.2523, 0], ["Mg", "4m", 0.2558, 0, 0.5], ["Mg", "4o", 0.2485, 0.5, 0.5], ["Mn", "1c", 0.5, 0.5, 0], ["O", "1b", 0, 0, 0.5], ["O", "1d", 0.5, 0.5, 0.5], ["O", "2e", 0, 0.5, 0.5], ["O", "4k", 0.2504, 0.2504, 0.5], ["O", "4l", 0.2629, 0, 0], ["O", "4n", 0.245, 0.5, 0]], "relaxed_in": "r²SCAN+U (U = 1.7 eV on Mn)", "starting_structure": "a calculated one from the Materials Project"}, "values": {"electron_mass_mₑ": 0.37, "electron_density_of_states_mass_mₑ": 0.36, "effective_density_of_conduction_states_at_300_K_per_cm3": 5.5e+18, "distance_to_the_next_conduction_band_of_its_spin_eV": 1.18, "hole_mass_mₑ": 3.5, "hole_masses_by_direction_mₑ": {"in the ab plane": "over 50", "along c": 1.2}, "hole_density_of_states_mass_mₑ": 6.8, "effective_density_of_valence_states_at_300_K_per_cm3": 4.5e+20, "distance_to_the_next_valence_band_of_its_spin_eV": 0.01}, "ground_state": {"method": "r²SCAN+U", "program": "dft", "energy_above_hull_meV_per_atom": 43, "magnetic_order": "antiferromagnetic"}, "notes_on_the_results": {"notes": ["Holes: 50 mₑ in the ab plane and 1.23 along c, with a harmonic mean of 3.51. Their density-of-states mass, with all bands and valleys, is 6.84 mₑ. At the edge's own wavevector, the next band of its spin lies 0.09 eV lower. Among the states within 0.1 eV of the edge, that vertical distance falls to about 0.01 eV."], "on_the_method": {"known_error": "We have no test on magnets or on bands as narrow as its holes', whose masses depend strongly on the functional and the U, and whose real carriers often hop as small polarons."}}, "run_times": {"this_property": ["r²SCAN+U single point with band energies, 7 runs (64 atoms, 54 k-points, spin-polarised): from 34 s (bands at 18 k-points) to 3.6 min (bands at 172 k-points) on 16 vCPUs (AMD EPYC), summing to 21 min.", "BoltzTraP2, band interpolation and Boltzmann transport (64 atoms, 6 bands, 298 irreducible k-points): 3 s on 4 vCPUs (AMD EPYC).", "Together these used 5.5 vCPU-hours."]}}